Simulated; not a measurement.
{"formula": "K3NpO2F5", "space_group": "I4_1/a", "property": "Mössbauer parameters", "of": {"nucleus": "237Np"}, "method": {"name": "r²SCAN", "program": "dft", "known_error": "In our tests its isomer shifts missed 6 measured ones by 6 mm/s on average, of a range of 92."}, "notes": ["The parameters are for atoms at rest. They are calculated with harder PAW data than usual. Velocities are for the γ ray of 59.54 keV. They are calculated without the U, on the structure and in the magnetic order that r²SCAN+U gave. The coupling is eQVzz, for the ground level's tabulated quadrupole moment Q of +3886 mb (Stone, IAEA, INDC(NDS)-0833, 2021).", "The isomer shift is against NpAl₂, from the density at the nucleus by a straight line that is fitted to the measured shifts of 6 sites. So few sites, of which only one is in a metal, make the known error itself unsure. The one of Np(VI) was missed by 16 mm/s when it was left out of the fit. We haven't compared this nucleus's calculated couplings with measured ones.", "Spin–orbit coupling is left out, which can move the gradients at and beside Np. In our tests it moved some heavy elements' by next to nothing, and Bi's in Bi₂Se₃ by over half.", "The gradients are those of the magnetic state, whose order, uneven filling of the orbitals or slight distortion can give a site a gradient or an asymmetry that the structure's symmetry forbids.", "The remaining notes are on the crystal's structure and ground state.", "The ground state's moments on neptunium are the spins alone, without the orbital moments that spin–orbit coupling brings. The real moments on neptunium, and their order, may be quite different, or they may vanish.", "With spin–orbit coupling a gap in r²SCAN+U is usually too narrow, so it needn't be nearer the real one than the gap without.", "r²SCAN+U can choose the wrong magnetic order, or give one to a crystal that really has none."], "caution": "The crystal's structure or ground state is in some doubt; see the notes after the results.", "structure": {"origin_choice": 2, "cell": {"a": 9.099, "c": 18.012}, "sites": [["K", "4a", 0, 0.25, 0.125], ["K", "4b", 0, 0.25, 0.625], ["K", "16f", 0.2066, 0.0137, 0.4854], ["Np", "8e", 0, 0.25, 0.3512], ["O", "16f", 0.0445, 0.4419, 0.8993], ["F", "8e", 0, 0.25, 0.4794], ["F", "16f", 0.0195, 0.3962, 0.2519], ["F", "16f", 0.0549, 0.4799, 0.3933]], "relaxed_in": "r²SCAN+U (U = 1 eV on Np)", "starting_structure": "a measured one from the Crystallography Open Database"}, "values": {"sites": {"Np": {"isomer_shift_mm_per_s": -54, "quadrupole_coupling_mm_per_s": null}}}, "ground_state": {"method": "r²SCAN+U", "program": "dft", "energy_above_hull_meV_per_atom": 0, "magnetic_order": "ferromagnetic", "kind_of_order_is_decided_in_this_method": false}, "notes_on_the_results": {"notes": ["At Np the calculation gives a quadrupole coupling eQVzz of +233.09 mm/s, from Vzz = +119 at right angles to c (towards a neighbouring O) and η = 0.02, with Vzz in 10²¹ V/m².", "No quadrupole coupling is given as a value, since the f shell may be partly filled, and this calculation can't be relied on for which of its orbitals are filled.", "No hyperfine field is given, since at Np it usually comes mostly from the 5f electrons' orbital moment, which needs spin–orbit coupling.", "The remaining notes are on the crystal's structure and ground state.", "The magnetic order is undecided, since the lowest states are too close to rank with confidence.", "The electrons with a U may settle in several states, and this is the lowest that a search found in this cell.", "The ground state's band edges weren't searched for again with spin–orbit coupling, so its gap with that may be too wide."]}, "run_times": {"this_property": ["r²SCAN single point, 2 runs (44 atoms, spin-polarised): 41 s (16 k-points) and 63 s (4×4×4 k-mesh) on 16 vCPUs (AMD EPYC).", "r²SCAN single point with electric field gradients (44 atoms, 4×4×4 k-mesh, spin-polarised, 800 eV cutoff): 2.6 min on 16 vCPUs (AMD EPYC).", "Together these used 70 vCPU-minutes."]}}